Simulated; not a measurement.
{"formula": "La4Ag3Au2", "space_group": "P-3m1", "property": "electric field gradients and quadrupole couplings", "method": {"name": "r²SCAN", "program": "dft", "known_error": "These runs use's own PAW data, which differ from the ground state's."}, "notes": ["The gradients are for atoms at rest. Vzz is the tensor's principal value of largest size. A coupling is the size of eQVzz/h, for the isotope's tabulated quadrupole moment Q (Stone, IAEA, INDC(NDS)-0833, 2021). A site's number counts its element's sites in the structure's order.", "Spin–orbit coupling is left out, which can move the gradients at and beside Au. In our tests it moved some heavy elements' by next to nothing, and Bi's in Bi₂Se₃ by over half."], "caution": "Some of these results are doubtful; see the notes after them.", "structure": {"cell": {"a": 5.157, "c": 10.103}, "sites": [["La", "2c", 0, 0, 0.3453], ["La", "2d", "1/3", "2/3", 0.1244], ["Ag", "1a", 0, 0, 0], ["Ag", "2d", "1/3", "2/3", 0.5089], ["Au", "2d", "1/3", "2/3", 0.8115]], "relaxed_in": "r²SCAN", "starting_structure": "a calculated one from the Alexandria database"}, "values": {"sites": {"La1": {"Vzz_1e21_V_per_m2": 11.2, "asymmetry": 0.0, "isotope": "139La", "quadrupole_coupling_size_MHz": 55.6, "highest_NQR_line_MHz": 11.9}, "La2": {"Vzz_1e21_V_per_m2": 9.71, "asymmetry": 0.0, "isotope": "139La", "quadrupole_coupling_size_MHz": 48.4, "highest_NQR_line_MHz": 10.4}, "Ag1": {"Vzz_1e21_V_per_m2": -5.9, "asymmetry": 0.0}, "Ag2": {"Vzz_1e21_V_per_m2": 4.35, "asymmetry": 0.0}, "Au": {"Vzz_1e21_V_per_m2": -5.59, "asymmetry": 0.0, "Vzz_axis": "along c (along its bonds to Ag and La)", "isotope": "197Au", "quadrupole_coupling_size_MHz": 73.9, "highest_NQR_line_MHz": 36.9}}}, "ground_state": {"method": "r²SCAN", "program": "dft", "energy_above_hull_meV_per_atom": 69, "magnetic_order": "none"}, "notes_on_the_results": {"notes": ["By Löwdin's projections in the DFT code, Au's d orbitals hold 9.56 electrons, and dxy + dx²−y² − (dxz + dyz)/2 − dz² is −0.01, with z along the axis of Vzz. These counts move charge from anions to cations, so they compare only between sites with like neighbours, and to about 0.03 electron. A positive imbalance makes Vzz more positive, but uneven p orbitals, which aren't counted, often outweigh it.", "The gradient at Au is less sure than the known error says. Those of linear gold(I) were 11 to 38% too small, and those of square-planar gold(III) up to 1.9 mm/s off, most of all where the measured one is near zero.", "At La1, La2, Ag1 and Ag2, a coarser mesh of k-points may change the gradient by up to a quarter, or by 0.04 × 10²¹ V/m² where it is small."]}, "run_times": {"this_property": ["r²SCAN single point with electric field gradients (9 atoms, 1,944 k-points): 3.2 min on 4 vCPUs (Intel Xeon).", "r²SCAN single point with electric field gradients on a coarser k-mesh as a check (9 atoms, 1,029 k-points): 82 s on 4 vCPUs (Intel Xeon).", "r²SCAN single point (9 atoms, 450 k-points): 46 s on 4 vCPUs (Intel Xeon).", "Together these used 21 vCPU-minutes."]}}